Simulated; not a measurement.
{"formula": "BiHfZrO6", "space_group": "Cmm2", "property": "spin–orbit splittings at the band edges", "method": {"name": "r²SCAN with spin–orbit coupling", "program": "dft", "known_error": "In our tests on 11 semiconductors with no atom heavier than tellurium, r²SCAN's split-off energies were typically 5% under the measured ones (in Carrier and Wei, arXiv:cond-mat/0403409), while its gaps are usually too narrow, and its spin splittings have had only one test against measurement (Sakano et al., arXiv:1205.3005)."}, "notes": ["The bands, and so the gap, were made self-consistent with spin–orbit coupling, with no atom moved.", "Coordinates of k are in the reciprocal axes of the conventional cell."], "structure": {"cell": {"a": 6.924, "b": 7.049, "c": 9.979}, "sites": [["Bi", "2a", 0, 0, 0], ["Bi", "2b", 0, 0.5, 0.4992], ["Hf", "2a", 0, 0, 0.3345], ["Hf", "2b", 0, 0.5, 0.8337], ["Zr", "2a", 0, 0, 0.6664], ["Zr", "2b", 0, 0.5, 0.1636], ["O", "4d", 0.1936, 0, 0.4989], ["O", "4d", 0.2033, 0, 0.1883], ["O", "4d", 0.2042, 0, 0.8124], ["O", "4e", 0, 0.3028, 0.338], ["O", "4e", 0, 0.3055, 0.6625], ["O", "4e", 0, 0.3228, 0.9977]], "relaxed_in": "r²SCAN", "starting_structure": "a calculated one from the Alexandria database"}, "values": {"r²SCAN_gap_without_the_coupling_eV": 0.66, "r²SCAN_gap_with_the_coupling_eV": 0.66, "valence_top_at": "near k = (0.01, 0.52, 0.5)", "conduction_bottom_at": "zone-boundary point k = (0, 1, 0)", "valence_spin_splitting_meV": 6, "conduction_spin_splitting_meV": 0, "conduction_spin_splitting_coefficient_α_eV_Å": "under 0.05"}, "ground_state": {"method": "r²SCAN", "program": "dft", "energy_above_hull_meV_per_atom": 87, "magnetic_order": "none"}, "notes_on_the_results": {"notes": ["Without the coupling, neither edge is a threefold level that lies clear of the other bands, so no split-off energy is given.", "Spins at the valence edge: the band's two branches lie 5.8 meV apart. The edge is a valley away from the k-points at which time reversal makes them meet, so it has no linear coefficient.", "Spins at the conduction edge: the band's two branches lie within 1 meV of each other. Near the zone-boundary point k = (0, 1, 0) they have no splitting that is linear in k, or one with a coefficient under 0.05 eV Å. The fit gives about 0.043, which is too small to be resolved here.", "The remaining notes are on the crystal's structure and ground state.", "At its size, the gap in r²SCAN is typically 20 to 40% too narrow, by our tests, and can be under half the real one."]}, "run_times": {"this_property": ["r²SCAN+SOC single point with band energies (18 atoms, 64 k-points, with a search for the band edges over many further k-points): 65 s on 16 vCPUs (AMD EPYC)."]}}